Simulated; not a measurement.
{"formula": "Y5Mg4Cu", "space_group": "P4/mmm", "property": "a calculation that gave no result", "of": {"calculation": "magnetocrystalline anisotropy", "settings": {"functional": "r2SCAN", "self-consistent": false}}, "method": {"name": "magnetocrystalline anisotropy, for the crystal as relaxed in r²SCAN", "program": "dft"}, "caution": "The crystal's structure or ground state is in some doubt; see the notes after the results.", "structure": {"cell": {"a": 3.667, "c": 19.487}, "sites": [["Y", "1a", 0, 0, 0], ["Y", "2g", 0, 0, 0.2072], ["Y", "2g", 0, 0, 0.4162], ["Mg", "2h", 0.5, 0.5, 0.1038], ["Mg", "2h", 0.5, 0.5, 0.3095], ["Cu", "1d", 0.5, 0.5, 0.5]], "relaxed_in": "r²SCAN", "starting_structure": "a calculated one from the Alexandria database"}, "ground_state": {"method": "r²SCAN", "program": "dft", "energy_above_hull_meV_per_atom": 21, "magnetic_order": "ferromagnetic", "kind_of_order_is_decided_in_this_method": false}, "notes_on_the_results": {"notes": ["The anisotropy is not settled, since the spins' response to spin–orbit coupling could not be solved.", "The remaining notes are on the crystal's structure and ground state.", "The magnetic order is undecided, since a rougher run with opposed spins, which are slight within the atomic spheres, ended near or below parallel spins and wasn't followed up. DFT often gives a metal weak moments that the real one lacks, so this one's may not be real."]}, "run_times": {"this_calculation": ["r²SCAN single point with force-theorem magnetic anisotropy, stopped by an error (10 atoms, 162 k-points, spin-polarised): 35 s on 16 vCPUs (AMD EPYC)."]}}